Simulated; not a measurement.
{"formula": "RaZnP2O7", "space_group": "P-1", "property": "electric field gradients and quadrupole couplings", "method": {"name": "r²SCAN", "program": "dft", "known_error": "In our tests on 74 crystals, 83 quadrupole couplings of various elements lay typically 10% from the measured ones, and within 25% four times in five, though small ones can be far off."}, "notes": ["The gradients are for atoms at rest. Vzz is the tensor's principal value of largest size. A coupling is the size of eQVzz/h, for the isotope's tabulated quadrupole moment Q (Stone, IAEA, INDC(NDS)-0833, 2021). A site's number counts its element's sites in the structure's order.", "We haven't compared a gradient at Ra with measurement, so the known error doesn't cover it.", "The values leave out spin–orbit coupling.", "The remaining notes are on the crystal's structure and ground state.", "Nearly all the compounds of Ra from which the hull is built are copies of like elements' compounds, so a missing competing phase is likelier than usual.", "The gap in r²SCAN is typically 20 to 30% too narrow, by our tests."], "caution": "Some of these results are doubtful; see the notes after them.", "values": {"sites": {"Ra": {"Vzz_1e21_V_per_m2": -15.5, "asymmetry": 0.58}, "Zn": {"Vzz_1e21_V_per_m2": -5.64, "asymmetry": 0.99, "isotope": "67Zn", "quadrupole_coupling_size_MHz": 16.6, "highest_NQR_line_MHz": 4.41}, "P1": {"Vzz_1e21_V_per_m2": 5.33, "asymmetry": 0.39}, "P2": {"Vzz_1e21_V_per_m2": 5.32, "asymmetry": 0.84}, "O1": {"Vzz_1e21_V_per_m2": 8.86, "asymmetry": 0.47, "isotope": "17O", "quadrupole_coupling_size_MHz": 5.49, "highest_NQR_line_MHz": 1.58}, "O2": {"Vzz_1e21_V_per_m2": 8.54, "asymmetry": 0.5, "isotope": "17O", "quadrupole_coupling_size_MHz": 5.29, "highest_NQR_line_MHz": 1.52}, "O3": {"Vzz_1e21_V_per_m2": 7.95, "asymmetry": 0.17, "isotope": "17O", "quadrupole_coupling_size_MHz": 4.92, "highest_NQR_line_MHz": 1.47}, "O4": {"Vzz_1e21_V_per_m2": 12.5, "asymmetry": 0.57, "isotope": "17O", "quadrupole_coupling_size_MHz": 7.73, "highest_NQR_line_MHz": 2.19}, "O5": {"Vzz_1e21_V_per_m2": 7.87, "asymmetry": 0.12, "isotope": "17O", "quadrupole_coupling_size_MHz": 4.87, "highest_NQR_line_MHz": 1.46}, "O6": {"Vzz_1e21_V_per_m2": 9.44, "asymmetry": 0.44, "isotope": "17O", "quadrupole_coupling_size_MHz": 5.84, "highest_NQR_line_MHz": 1.69}, "O7": {"Vzz_1e21_V_per_m2": 8.59, "asymmetry": 0.34, "isotope": "17O", "quadrupole_coupling_size_MHz": 5.32, "highest_NQR_line_MHz": 1.56}}}, "structure": {"cell": {"a": 5.337, "b": 7.495, "c": 7.746, "alpha": 102.51, "beta": 92.37, "gamma": 93.71}, "sites": [["Ra", "2i", 0.2066, 0.2751, 0.4302], ["Zn", "2i", 0.2076, 0.1081, 0.8937], ["P", "2i", 0.2881, 0.7681, 0.2781], ["P", "2i", 0.297, 0.6943, 0.9014], ["O", "2i", 0.0551, 0.8798, 0.2909], ["O", "2i", 0.1167, 0.8496, 0.9085], ["O", "2i", 0.2223, 0.5345, 0.7531], ["O", "2i", 0.2657, 0.6305, 0.0859], ["O", "2i", 0.2895, 0.6527, 0.4152], ["O", "2i", 0.4292, 0.2297, 0.097], ["O", "2i", 0.471, 0.1074, 0.7099]], "relaxed_in": "r²SCAN", "starting_structure": "a guess, made by putting other elements into another crystal's structure, with its cell estimated from like compounds, by learned potentials and a fit to DFT's volumes"}, "ground_state": {"method": "r²SCAN", "program": "dft", "energy_above_hull_meV_per_atom": 0, "magnetic_order": "none"}, "notes_on_the_results": {"notes": ["Where the asymmetry is near 1, Vzz's sign and axis say little."]}, "run_times": {"this_property": ["r²SCAN single point with electric field gradients (22 atoms, 140 k-points): 29 s on 16 vCPUs (AMD EPYC)."]}}